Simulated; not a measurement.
{"formula": "CrH", "space_group": "P6_3/mmc", "property": "relaxed structure and ground state", "method": {"name": "r²SCANh", "program": "dft", "in_general": "The crystal is relaxed with density functional theory in a plane-wave PAW code, using r²SCANh, a hybrid of r²SCAN with a tenth of exact exchange, with spin. DFT starts from a learned potential's guess (PET-MAD or PET-OMat) where that lies near the starting structure, and from the starting structure too where the guess goes far. A few collinear magnetic orders are tried wherever a moment survives, and the relaxation keeps the starting symmetry unless such an order lowers it. All this is at 0 K, for perfectly ordered crystals, without zero-point energy, spin–orbit coupling, a Hubbard U or long-range dispersion forces. Here r²SCAN relaxes each crystal first and searches its magnetic orders. r²SCANh then relaxes it again on a coarser k-mesh, and its energy is corrected to the usual mesh by the change that r²SCAN shows between the two. That leaves an error of about 2 meV per atom in an insulator, and up to 20 in a metal. Where both functionals give a crystal no moments and a gap of over 0.15 eV, and r²SCAN shows that the coarser mesh displaces its structure, that is corrected in the same way."}, "notes": ["r²SCANh began from r²SCAN's result, and ran on a coarser k-mesh. Its energy is corrected to the usual mesh by the change that r²SCAN shows between the two, which in a metal leaves it uncertain by 5 to 20 meV per atom."], "values": {"volume_Å3_per_atom": 8.54, "density_g_per_cm3": 5.15, "formation_energy_eV_per_atom": 0.021, "band_gap_eV": 0.0, "magnetic_order": "antiferromagnetic", "net_spin_moment_μB_per_formula_unit": 0.0, "largest_atomic_spin_moment_μB": 2.95}, "structure": {"cell": {"a": 2.906, "c": 4.674}, "sites": [["Cr", "2c", "1/3", "2/3", 0.25], ["H", "2a", 0, 0, 0]], "relaxed_in": "r²SCANh", "starting_structure": "a calculated one from the Alexandria database", "before_relaxation": {"space_group": "P6_3/mmc", "cell": {"a": 2.67, "c": 4.35}, "sites": [["Cr", "2c", "1/3", "2/3", 0.25], ["H", "2a", 0, 0, 0]]}}, "notes_on_the_results": {"notes": ["Relaxed CrH: space group P6_3/mmc, 4 atoms in the primitive cell, 8.54 Å³ per atom, 5.15 g/cm³", "Neighbours: Cr has 6 H at 2.04 Å and 12 Cr (6 at 2.88 and 6 at 2.91 Å) [distorted CrH₆ trigonal prism]. H has 6 Cr at 2.04 Å.", "Formation energy: 0.021 eV per atom, from antiferromagnetic bcc Cr (space group Im-3m) and H₂ molecules.", "Magnetism: antiferromagnetic, with no net moment. Spins are opposed in 2/3 of the Cr–Cr pairs at 2.88 Å and in 2/3 at 2.91 Å. The spins form alternating (110) layers, 1.5 Å apart. The moments within atomic spheres, whose radii are about 0.4 of each atom's shortest bond and so grow with it, are Cr ±2.95 μB. r²SCAN searched the magnetic orders from 22 collinear starts, and its best with opposed spins was then relaxed in r²SCANh, as were parallel spins. In r²SCANh it lies 692 meV per Cr below them, give or take 40 on these k-meshes. In r²SCAN itself, the best order with opposed spins lies 186 meV per Cr below parallel spins.", "This order strains the crystal by up to 0.9% and shifts atoms by up to 0.05 Å, which is averaged out in the structure above. Before that averaging, Cr has 6 H (2 at 2.02 and 4 at 2.06 Å).", "r²SCAN had relaxed the crystal to 7.78 Å³ per atom.", "Band gap (r²SCANh): none, so it is a metal. The run keeps the crystal's symmetry, so it would miss a gap that needs orbitals or charges to order."]}, "run_times": {"this_calculation": ["r²SCAN single point, 24 runs: from 3 s (4 atoms, 486 k-points, spin-polarised) to 7 s (8 atoms, 504 k-points, spin-polarised) on 4 vCPUs (AMD EPYC), summing to 1.9 min.", "r²SCAN single point, 10 runs (spin-polarised): from 3 s (8 atoms, 784 k-points, light settings) to 20 s (16 atoms, 384 k-points, light settings) on 16 vCPUs, summing to 89 s.", "r²SCAN relaxation (4 atoms, 1,764 k-points, 6 steps): 4 s on 4 vCPUs (AMD EPYC).", "r²SCAN relaxation, 6 runs: from 4 s (8 atoms, 600 k-points, spin-polarised, 4 steps) to 29 s (8 atoms, 768 k-points, spin-polarised, 14 steps) on 16 vCPUs, summing to 82 s.", "r²SCAN single point (16 atoms, 384 k-points, spin-polarised, light settings): 33 s on 16 vCPUs (AMD EPYC).", "r²SCANh single point, 4 runs (8 atoms, 504 k-points, spin-polarised): 3.2 to 16 min each on 16 vCPUs, summing to 33 min.", "PBEsol+U single point, 4 runs (8 atoms, 54 k-points, spin-polarised): 3 s each on 4 vCPUs (AMD EPYC), summing to 12 s.", "PBEsol+U search for the lowest filling of the orbitals, 2 runs (8 atoms, 54 k-points, spin-polarised, light settings): 3 s each on 4 vCPUs (AMD EPYC).", "r²SCANh relaxation, 2 runs (8 atoms, 504 k-points, spin-polarised): 10 min (6 steps) and 17 min (5 steps) on 16 vCPUs (AMD EPYC).", "Together these used 17 vCPU-hours."]}}